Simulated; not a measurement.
{"formula": "InAsF6", "space_group": "R-3", "property": "thermal expansion", "method": {"name": "the quasi-harmonic approximation to first order (Grüneisen's relation), by finite displacements in r²SCAN", "program": "The DFT code for the forces and stresses, with our own scripts for the phonons and their sums", "known_error": "In our test of r²SCAN on 31 insulators without moments, mostly simple and all bonded in three dimensions, which left out unsettled results, the mean coefficient near 300 K was typically 9% from the measured one, and nine in ten were within 20%."}, "notes": ["Wavevectors q are in the reciprocal axes of the conventional cell.", "The remaining notes are on the crystal's structure and ground state.", "The gap of a halide in r²SCAN is typically 25 to 35% too narrow, by our tests."], "caution": "Some of these results are doubtful; see the notes after them.", "values": {"mean_linear_expansion_at_300_K_1e-6_per_K": null}, "structure": {"cell": {"a": 7.447, "c": 7.561}, "sites": [["In", "3a", 0, 0, 0], ["As", "3b", 0, 0, 0.5], ["F", "18f", 0.0593, 0.2128, 0.6344]], "relaxed_in": "r²SCAN", "starting_structure": "a calculated one from the Materials Project"}, "ground_state": {"method": "r²SCAN", "program": "dft", "energy_above_hull_meV_per_atom": 279, "magnetic_order": "none"}, "notes_on_the_results": {"notes": ["The expansion isn't settled, since at the wavevectors that were sampled some modes change so steeply with strain that by 300 K the terms which this first-order theory leaves out are large. The mode most at fault lies at 22 cm⁻¹, with 100% of its kinetic energy on In, and has a Grüneisen parameter of 11.7. Taken at face value it gives a mean linear coefficient of 85.3 × 10⁻⁶/K. The numbers that follow may be far off, and aren't counted as results. The phonons are frozen waves at 2 special wavevectors, in supercells of up to 16 atoms, with the crystal pulled and pushed by up to 0.8%. The wavevectors were chosen from the lattice alone, since none of the learned potentials could guide the choice.", "At 300 K the mean linear coefficient is 85.3 × 10⁻⁶/K: 81.4 across c and 93.2 along c. The mean coefficient is 81.0 at 100 K and 84.4 at 200 K. By 400 K its length along an axis has changed by over 1.7%, beyond which this first-order theory isn't trusted. At face value, and if the crystal stays solid, it gives 85.8 at 400 K, 86.0 at 500 K, 86.2 at 700 K, 86.3 at 1000 K, 86.4 at 1300 K and an average of 86.1 from 300 to 1000 K, which isn't counted as a result. The modes and the stiffness are kept as at 0 K, so above 300 K a real crystal's coefficient usually rises further than these do.", "At 300 K the coefficient is the mean Grüneisen parameter, 2.14, times the heat capacity, 2.18 J/(K cm³), over three times the bulk modulus, 18.2 GPa by Reuss's bound, all at the volume that zero-point motion gives at 0 K. The first two multiply to the thermal pressure coefficient, by which the pressure rises at fixed volume: 4.66 MPa/K. The full quasi-harmonic approximation, which lets the crystal soften as it swells, runs away by 300 K. Here the full approximation takes each frequency as a straight line in the strain. In our test on seven cubic crystals, a fifth to a third of its rise over the first-order value came from that simplification.", "The lowest third of the modes, at 47 cm⁻¹ on average and with 52% of their kinetic energy on F, have a Grüneisen parameter of 4.74, and add 78.1 × 10⁻⁶/K to the mean coefficient. For the middle third (276 cm⁻¹, 91% on F) those are 0.48 and 6.7, and for the highest (568 cm⁻¹, 81% on F) 0.05 and 0.5. Each parameter may be off by 0.4 or more. Modes with a negative Grüneisen parameter cancel under 1% of what the rest adds.", "If the cell were held, the thermal pressure would grow by 4.54 across c and 4.92 along c, in MPa/K. The compliances that turn that into strain, at the volume of 0 K, are S₁₁ + S₁₂ = 28.9, S₁₃ = −10.1 and S₃₃ = 37.6 per TPa.", "Zero-point motion changes the static crystal's volume by +1.01%, and warming to 300 K by a further +7.10%, which makes 16.37 Å³ per atom. That takes the bulk modulus from the static crystal's 19.4 GPa to 10.0. The heat capacity at 300 K is 20.0 J/(K·mol of atoms) at constant volume, and 23.3 at constant pressure.", "The calculated modes' frequencies follow, in cm⁻¹ at the volume of 0 K, with each one's Grüneisen parameter under an even pressure in brackets. At q = (1/2, 0, 1/2), which stands for 50.0% of the zone: 19 (13), 33 (5.57), 37 (4.91), 45 (3.38), 50 (4.42), 59 (3.89), 67 (2.59), 73 (2.78), 83 (2.35), 230 (0.19), 237 (0.25), 240 (0.31), 348 (0.01), 351 (0.07), 357 (0.17), 366 (−0.05), 372 (−0.03), 401 (0.03), 545 (0.11), 549 (0.10), 654 (0.05), 657 (0.07), 662 (0.07), 714 (0.10). At q = (0, 1/2, 1), which stands for 50.0% of the zone: 20 (5.48), 29 (4.62), 41 (2.72), 44 (4.97), 48 (3.99), 53 (5.25), 63 (3.57), 66 (4.29), 80 (2.56), 229 (0.31), 234 (0.15), 239 (0.29), 347 (0.03), 356 (0.15), 357 (0.09), 366 (−0.05), 380 (−0.07), 387 (0.05), 548 (0.12), 567 (0.13), 653 (0.05), 654 (0.07), 670 (0.06), 672 (0.06).", "In DFT the crystal has no imaginary mode at the wavevectors that were calculated for these numbers, at the volume that it has at rest. But in the learned potentials PET-OMAD, PET-MAD and PET-OMat, which relax the structure in place of DFT, the crystal has imaginary modes of 32i, 24i and 34i cm⁻¹ at rest or under a slight strain. None of the distortions that DFT tried, which a separate search in learned potentials chose and which were frozen in with nothing relaxed, lowers its energy by as much as 0.3 meV per atom. If it has a very soft mode after all, so few wavevectors miss what that adds. Left out are defects, melting and other changes of phase, and any anharmonicity beyond the modes' shift with strain.", "A separate calculation of its harmonic spectrum, by frozen waves, found no imaginary mode at its own wavevectors."]}, "run_times": {"this_property": ["The learned potential PET-OMAD, relaxation, and quasi-harmonic phonons in supercells (8-atom unit cell): 44 s on 4 vCPUs (Intel Xeon).", "The learned potential PET-MAD, relaxation, and quasi-harmonic phonons in supercells (8-atom unit cell): 68 s on 4 vCPUs (Intel Xeon).", "The learned potential PET-OMat, relaxation, and quasi-harmonic phonons in supercells (8-atom unit cell): 44 s on 4 vCPUs (Intel Xeon).", "The learned potential PET-MAD, search for soft phonons and shears in small supercells, with nothing relaxed (8-atom unit cell, 9 irreducible q-points): 31 s on 4 vCPUs (Intel Xeon).", "The learned potential PET-OMat, search for soft phonons and shears in small supercells, with nothing relaxed (8-atom unit cell, 9 irreducible q-points): 25 s on 4 vCPUs (Intel Xeon).", "r²SCAN single point, 9 runs: from 7 s (24 atoms, 5×5×5 k-mesh) to 27 s (24 atoms, 120 k-points) on 16 vCPUs (Intel Xeon), summing to 2.4 min.", "r²SCAN single point, 127 runs: from 3 s (8 atoms, 196 k-points) to 20 s (8 atoms, 320 k-points) on 4 vCPUs, summing to 20 min.", "Together these used 2.2 vCPU-hours."]}}